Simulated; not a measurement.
{"formula": "Ba3Lu2O6", "space_group": "I4/mmm", "property": "dielectric response", "method": {"name": "r²SCAN perturbation theory, at 0 K", "program": "dft", "known_error": "In our tests against measurements, in r²SCAN, electronic permittivities of main-group and closed-shell compounds were typically 4% too high (65 crystals), and static ones from 20 to 40 were 16% off (20, mostly measured at room temperature)."}, "notes": ["The indices and the reflectance, at normal incidence, hold well below the gap and above the vibrations, and the polarisability is by Clausius and Mossotti's relation. A single permittivity is a mean over directions, and the single index and the reflectance follow from the mean electronic permittivity. The principal indices are listed lowest first, and the birefringence is their spread.", "Tensors have x along a and y in the plane of a and b, and a Born tensor is that of the atom at its site's listed position, with a row for each direction of the field. An element's sites are numbered in the structure's order.", "The listed frequencies are harmonic, at Γ and transverse, with each degenerate set given once. Stability away from Γ wasn't calculated.", "The remaining notes are on the crystal's structure and ground state.", "The gap in r²SCAN is typically 20 to 30% too narrow, by our tests."], "values": {"static_permittivity": 22.7, "electronic_permittivity": 3.92, "ionic_permittivity": 18.8, "refractive_index": 1.98, "principal_refractive_indices": [1.961, 1.961, 2.02], "birefringence": 0.059, "reflectance_below_the_gap": 0.108, "electronic_polarisability_Å3_per_formula_unit": 23.3, "static_permittivity_tensor": [[25.1, 0, 0], [0, 25.1, 0], [0, 0, 18.0]], "electronic_permittivity_tensor": [[3.85, 0, 0], [0, 3.85, 0], [0, 0, 4.08]], "born_charges_e": [{"site": "Ba1", "mean": 2.72, "tensor": [[2.41, 0, 0], [0, 2.41, 0], [0, 0, 3.33]]}, {"site": "Ba2", "mean": 2.61, "tensor": [[2.4, 0, 0], [0, 2.4, 0], [0, 0, 3.04]]}, {"site": "Lu", "mean": 3.35, "tensor": [[3.78, 0, 0], [0, 3.78, 0], [0, 0, 2.48]]}, {"site": "O1", "mean": -2.34, "tensor": [[-1.84, 0, 0], [0, -1.84, 0], [0, 0, -3.34]]}, {"site": "O2", "mean": -2.49, "tensor": [[-3.32, 0, 0], [0, -2.22, 0], [0, 0, -1.92]]}], "infrared_active_frequencies_cm-1": [70, 107, 108, 140, 156, 239, 292, 473, 578], "permittivity_that_each_adds": [6.25, 3.18, 2.71, 0.13, 0.57, 3.96, 1.09, 0.66, 0.25], "other_optical_frequencies_cm-1": [54, 86, 111, 136, 168, 184, 226, 253, 373, 470, 578], "highest_polar_longitudinal_frequency_cm-1": 648}, "structure": {"cell": {"a": 4.296, "c": 21.443}, "sites": [["Ba", "2a", 0, 0, 0], ["Ba", "4e", 0, 0, 0.1825], ["Lu", "4e", 0, 0, 0.3982], ["O", "4e", 0, 0, 0.3021], ["O", "8g", 0, 0.5, 0.0838]], "relaxed_in": "r²SCAN", "starting_structure": "a calculated one, made by putting other elements into a structure from the Materials Project or the Crystallography Open Database and relaxing it with the learned potential PET-OMat"}, "ground_state": {"method": "r²SCAN", "program": "dft", "energy_above_hull_meV_per_atom": 16, "magnetic_order": "none"}, "notes_on_the_results": {"notes": ["Of the 18.8 that the ions add to the mean permittivity, 6.25 comes from the vibration at 70 cm⁻¹ (kinetic energy 81% Ba and 12% O), 3.96 from that at 239 cm⁻¹ (88% O and 11% Lu) and 3.18 from that at 107 cm⁻¹ (56% Ba, 27% Lu and 17% O). The polar vibrations' mean frequency, weighted by what each adds and taken over inverse squares, is 99 cm⁻¹.", "The lowest optical vibration's kinetic energy is 65% Ba and 31% Lu, and the highest one's 96% O.", "The structure's symmetry forbids piezoelectricity."]}, "run_times": {"this_property": ["r²SCAN DFPT Γ-point phonons, permittivity and Born charges with their ground state (11 atoms, 100 k-points, further k-points of its own for the field's response): 1.7 min on 4 vCPUs (Intel Xeon Platinum 8488C)."]}}